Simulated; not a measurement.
{"subject": "Segregation of P in place of Ru to the Σ3 (111)[1-10] symmetric tilt boundary of RuAl (CsCl type)", "series": ["Guests in place of Ru at the Σ3 (111)[1-10] symmetric tilt boundary of RuAl (CsCl type), in which the guest changes", "P in place of Ru at the grain boundaries of RuAl (CsCl type), in which the boundary changes"], "method": "Plane-wave PAW r²SCAN, at a cutoff of 450 eV, with no spin–orbit coupling, zero-point energy or entropy. The periodic cell has 112 sites and one guest for every 0.62 nm² of the boundary, 8.4 Å from its images. Its size is fixed, and its second boundary, whose atoms are held, is 12.5 Å away. The learned potential PET-MAD proposed forms at the boundary from 24 starts. r²SCAN relaxed 1 of those forms, mostly the likeliest to be lowest. The perfect crystal, in a cell of 128 sites, was searched likewise. Throughout, the perfect crystal included, the guest replaces one Ru atom. It may prefer another sort of site, which isn't compared here. A guest beside a vacancy wasn't tried, and a large one may lie lower there. Relaxations ran to 0.015 eV/Å, looser than the program's default, on 6 k-points with a Gaussian smearing of 0.25 eV. Each energy is a single point on 39 k-points, at a smearing of 0.15 eV, with a search for lower electronic states, extrapolated to no smearing. In those the program solves a few k-points and interpolates to the rest, which isn't its default, and the search's trials take a coarser mesh. The other cells' meshes are about as dense. The other methods are such single points on r²SCAN's lowest structures, scaled to their own volume of RuAl: PBEsol (360 eV, lengths × 0.9975) and RPBE (360 eV, lengths × 1.0131). Neighbours are an element's atoms up to 1.25 times as far as its nearest. A segregation energy is a form's energy less that of the guest's lowest form in the perfect crystal, so a negative one means that the boundary binds it. The perfect crystal's lowest form was also relaxed in r²SCAN in a cell of 432 sites. That changes its lowest energy by -0.10 eV in r²SCAN, and the segregation energies count from there. PBEsol and RPBE take r²SCAN's change. Whether the guest would dissolve or precipitate isn't tested.", "known_errors": "In our tests on 6 cases in conducting compounds, twice the area moved the lowest segregation energy by 0.03 eV on average (3% of the mean size, and at most 0.05 eV), and the change in the work of separation by 0.02 eV on average (2% of the mean size, and at most 0.03 eV). Harder searches on other potentials found a form over 0.05 eV lower, in the bulk or at the boundary, in 1 of 20 random cases, and on the faces in 1 of 20. The wider cells were of NiAl, RuAl and TiN, the searches were in those, ZrN and TaN, and neither had a silicide or an antisite. ", "lab_check": "Too few measurements could be compared to pass or fail our segregation energies in conducting compounds. Against the only one, a loosely measured free energy in NiAl, r²SCAN bound the guest too strongly, by 438% of the measured size.", "clean_boundary": {"method": "r²SCAN", "crystal": "CsCl type", "sigma": 3, "disorientation_deg": 60.0, "energy_J_m2": 1.557, "excess_volume_A": 0.43, "work_of_separation_J_m2": 4.41, "roomiest_hole_radius_A": 2.08, "roomiest_hole_radius_in_the_bulk_A": 1.67, "repeat_in_coincidence_cells": 1, "found_by": "A search of 1,140 trials on interatomic potentials, ranked by the learned PET-MAD, varied the grains' slide, the boundary's number of atoms and its repeat, at the crystal's composition. r²SCAN relaxed the lowest candidates, and this is the lowest of those that ended soundly, or the simplest that ties with it."}, "in_the_perfect_crystal": [{"form": "in place of Ru", "r²SCAN": {"site_without_the_guest": {"neighbours": "8 Al at a mean 2.58 Å and 6 Ru at a mean 2.98 Å", "Voronoi_volume_A3": 13.3}, "guest_to_neighbours_A": {"Al": [2.57, 2.65, 2.66, 2.7, 2.73, 2.78, 2.79, 2.87], "Ru": [2.71, 2.78, 2.8, 3.04, 3.06, 3.12]}, "guest_Voronoi_volume_A3": 14.4, "largest_move_of_the_host_A": 0.19, "guest_Bader_charge_e": -1.28}}], "at_the_boundary": [{"form": "in place of Ru, 1.2 Å from the plane", "such_places_per_nm2": 12.98, "r²SCAN": {"site_without_the_guest": {"neighbours": "4 Ru at a mean 2.70 Å and 7 Al at a mean 2.63 Å", "Voronoi_volume_A3": 13.6}, "guest_to_neighbours_A": {"Ru": [2.29, 2.61, 2.61, 2.62], "Al": [2.5, 2.64, 2.64, 2.64, 2.78, 2.78, 2.78]}, "guest_Voronoi_volume_A3": 13.3, "largest_move_of_the_host_A": 0.2, "guest_Bader_charge_e": -1.15, "segregation_energy_eV": -1.69}}], "lowest_form": {"segregation_energy_eV": {"r²SCAN": -1.69, "PBEsol": -1.71, "RPBE": -1.54}, "agreement": "The methods agree on the sign. In r²SCAN, PBEsol and RPBE the boundary binds the guest. They span 0.17 eV, or 10% of the largest."}, "cohesion": {"method": "The cell is parted at a weak cut, though not the weakest, by 13 Å of vacuum, with a dipole correction, and relaxed. The change in the work of separation is the guest's energy on the faces less that in its lowest form at the boundary (Rice and Wang's measure), so a positive one strengthens it and a negative one embrittles it. This is ideal brittle parting, with no plasticity, and it matters only as far as the guest gathers there. r²SCAN relaxed 3 of the potential's forms on the faces.", "lab_check": "Too few measurements could be compared to pass or fail our changes to cohesion in conducting compounds. r²SCAN had the right sign for 0 of 2 guests that mechanical tests find to strengthen NiAl's boundaries, or for 2 of 2 with the guest left where the cut finds it. No other compound was checked.", "doubts": ["Some of these results are doubtful; see the notes after them."], "with_the_guest_in_its_lowest_form_on_or_just_under_either_face": {"form": "in place of Ru, in the outermost plane of a face", "r²SCAN": {"site_without_the_guest": {"neighbours": "4 Al at a mean 2.58 Å and 3 Ru at a mean 2.66 Å"}, "guest_to_neighbours_A": {"Al": [2.43, 2.59, 2.59, 2.59], "Ru": [2.65, 2.65, 2.65]}, "largest_move_of_the_host_A": 0.07, "guest_Bader_charge_e": -1.28, "change_in_work_function_eV": 0.04}}, "with_the_guest_left_where_that_cut_finds_it": "the same form", "notes_on_the_results": {"doubts": ["Relaxed again without the guest, the host of the lowest form on the faces ends in another form, 0.78 eV below the clean parted cell in r²SCAN. The guest's energies there count from that host. If it takes that form only once the guest has gone, they're too high by as much.", "In r²SCAN, PBEsol and RPBE, on the faces, the cell without the guest is magnetic, and the guest can change its moments.", "So its faces are metastable, and the value of a guest that disturbs them is unsure by up to about 0.8 eV."]}}, "structure": {"about": "The lowest form at the boundary, relaxed in r²SCAN, in Å, from the guest outwards. The boundary is normal to z.", "cell": [[8.437, 0.0, 0.0], [4.219, 7.307, 0.0], [0.0, 0.0, 24.968]], "atoms": "P 0.00 0.00 0.00; Ru 0.00 0.00 2.29; Al 0.00 0.00 -2.50; Ru 1.99 -1.15 -1.24; Ru -1.99 -1.15 -1.24; Ru 0.00 2.31 -1.24; Al 0.00 -2.55 -0.66; Al -2.21 1.28 -0.66; Al 2.21 1.28 -0.66; Al 2.09 -1.20 1.38; Al -2.09 -1.20 1.38; Al 0.00 2.42 1.38; Ru 0.00 -2.43 -3.17; Ru 2.10 1.22 -3.17; Ru -2.10 1.22 -3.17; Al 0.00 -2.35 3.26; Al 2.04 1.18 3.26; Al -2.04 1.18 3.26; Ru -2.12 -3.64 0.22; Ru -4.22 -0.01 0.22; Ru 0.00 2.48 3.99; Ru 2.14 -1.23 3.99; Ru -2.14 -1.23 3.99; Al 2.11 -1.22 -4.03; Al -2.11 -1.22 -4.03; Al 0.00 2.44 -4.03; Al -2.11 -3.65 -2.39; Al -4.22 0.00 -2.40; Al -4.22 -2.43 -0.59; Ru 4.22 0.03 2.53; Ru 2.14 3.64 2.53; Ru 0.00 0.00 -4.95; Al 0.00 0.00 4.96; Al 4.22 2.44 1.23; Ru 4.22 2.44 -1.42; Ru -4.22 -2.43 -3.10; Al -4.22 -2.43 3.31; Ru 4.22 2.44 3.88; Al 2.11 1.22 -5.80; Al -2.12 1.22 -5.80; Al 0.00 -2.44 -5.80; Ru 0.00 -2.43 5.81; Ru 2.10 1.22 5.81; Ru -2.11 1.22 5.81; Al 4.22 2.44 -4.06; Ru -2.12 -3.65 -4.90; Ru -4.22 -0.01 -4.90; Al 4.22 0.00 5.10; Al -2.11 -3.65 5.10; Al 2.11 -3.65 5.10; Ru 2.11 -1.22 -6.67; Ru 0.00 2.44 -6.67; Ru -2.11 -1.22 -6.67; Al 2.10 -1.21 6.69; Al -2.11 -1.21 6.69; Al 0.00 2.43 6.69; Ru -6.32 -3.64 0.22; Al 0.00 0.00 -7.42; Ru 0.00 0.00 7.53; Al -4.22 -2.44 -5.78; Ru -4.22 -2.43 5.86; Al -6.32 -3.65 -2.39; Ru 6.30 3.64 2.53; Ru 4.22 2.44 -6.67; Al 4.22 2.44 6.67; Al 2.11 3.65 -7.40; Al 4.22 0.00 -7.40; Ru 4.22 0.00 7.58; Ru 2.11 3.65 7.58; Al 2.10 1.22 8.45; Al 0.00 -2.43 8.45; Al -2.11 1.22 8.44; Ru -6.32 -3.65 -4.90; Ru 2.11 1.22 -8.54; Ru 0.00 -2.44 -8.54; Ru -2.11 1.22 -8.54; Al 2.11 -1.22 -9.20; Al -2.11 -1.22 -9.20; Al 0.00 2.44 -9.20; Ru 2.11 -1.22 9.32; Ru 0.00 2.43 9.32; Ru -2.11 -1.22 9.32; Al -4.22 -2.44 8.46; Ru -4.22 -2.44 -8.54; Ru 0.00 0.00 -10.00; Al 0.00 0.00 10.04; Al 6.33 3.65 -7.40; Al 4.22 2.44 -9.20; Ru 4.22 2.44 9.31; Ru 6.32 3.65 7.58; Ru 4.22 0.00 -10.00; Ru 2.11 -3.65 -10.00; Ru -2.11 -3.65 -10.00; Al 4.22 0.00 10.06; Al 2.11 3.65 10.06; Al 0.00 -2.44 -11.16; Al 2.11 1.22 -11.16; Al -2.11 1.22 -11.16; Ru 0.00 -2.43 11.19; Ru -2.11 1.22 11.19; Ru 2.11 1.22 11.19; Al 2.11 -1.22 11.85; Al -2.11 -1.22 11.85; Al 0.00 2.44 11.85; Al -4.22 -2.44 -11.16; Ru -4.22 -2.44 11.19; Ru 0.00 0.00 -12.32; Al 6.32 3.65 10.06; Al 4.22 2.44 11.85; Ru 4.22 0.00 -12.32; Ru 2.11 -3.65 -12.32; Ru -2.11 -3.65 -12.32"}, "run_times": ["relaxations with the learned potential PET-MAD, which propose the guest's sites, 3 runs (112 to 128 atoms): 65 to 89 s each on 16 vCPUs (AMD EPYC).", "r²SCAN relaxation, 11 runs (112 to 128 atoms): 60 to 1,263 s each on 8 vCPUs (AMD EPYC, Intel Xeon).", "r²SCAN single point, with a search for lower electronic states, in the DFT code, 2 runs (128 atoms): 162 to 281 s each on 16 vCPUs (AMD EPYC).", "PBEsol stresses of the perfect crystal, for its lattice, in the DFT code (2 atoms): 5 s on 16 vCPUs (AMD EPYC).", "PBEsol single point, with a search for lower electronic states, in the DFT code, 5 runs (112 to 128 atoms): 17 to 34 s each on one H200.", "RPBE stresses of the perfect crystal, for its lattice, in the DFT code (2 atoms): 5 s on 16 vCPUs (AMD EPYC).", "RPBE single point, with a search for lower electronic states, in the DFT code, 4 runs (112 to 128 atoms): 16 to 56 s each on one H200.", "RPBE single point, with a search for lower electronic states, in the DFT code (128 atoms): 21 s on one H100.", "r²SCAN single point, with a search for lower electronic states, in the DFT code, 2 runs (112 atoms): 793 to 963 s each on 8 vCPUs (AMD EPYC, Intel Xeon).", "PBEsol single point, with a search for lower electronic states, in the DFT code, 2 runs (112 atoms): 312 to 435 s each on 8 vCPUs (AMD EPYC, Intel Xeon).", "RPBE single point, with a search for lower electronic states, in the DFT code, 2 runs (112 atoms): 330 to 357 s each on 8 vCPUs (AMD EPYC, Intel Xeon).", "r²SCAN single point, with a search for lower electronic states, in the DFT code, 5 runs (112 to 128 atoms): 28 to 79 s each on one H200.", "r²SCAN single point, with a search for lower electronic states, in the DFT code, 3 runs (128 to 432 atoms): 31 to 188 s each on one H100.", "r²SCAN relaxation (432 atoms): 22 s on one H100."]}